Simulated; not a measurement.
{"formula": "Pd2Si", "space_group": "Pnma", "property": "plasma frequency and Fermi velocity", "method": {"name": "r²SCAN", "program": "The DFT code and BoltzTraP2 26.3.1", "known_error": "In our tests on 28 metals, its plasma frequencies missed the measured ones by 13% in the median and were mostly too high, most of all in the magnets Fe and FeSn, at 1.7 and 2.6 times the measured."}, "notes": ["BoltzTraP2 interpolated the bands from 1400 irreducible k-points. The sums over the Fermi surface are at 300 K, without spin–orbit coupling. The plasma frequency is Drude's, unscreened. All electrons are taken to have one mean free path λ, which isn't calculated. Correlations that make electrons heavier are left out."], "structure": {"cell": {"a": 6.299, "b": 3.708, "c": 7.296}, "sites": [["Pd", "4c", 0.0294, 0.25, 0.1582], ["Pd", "4c", 0.1396, 0.25, 0.5707], ["Si", "4c", 0.2516, 0.25, 0.8767]], "relaxed_in": "r²SCAN", "starting_structure": "a calculated one from the Alexandria database"}, "values": {"plasma_frequency_eV": 4.24, "rms_fermi_velocity_1e5_m_per_s": 7.33, "resistivity_times_mean_free_path_1e-16_ohm_m2": 21.0, "lowest_plasma_frequency_eV": 3.67, "highest_plasma_frequency_eV": 4.53, "resistivity_times_mean_free_path_along_best_axis_1e-16_ohm_m2": 17.2, "resistivity_times_mean_free_path_along_worst_axis_1e-16_ohm_m2": 29.8}, "measured": ["Measured on Pd2Si (P-62m): plasma energy 2.8 eV (Drude fit to optical constants)."], "ground_state": {"method": "r²SCAN", "program": "dft", "energy_above_hull_meV_per_atom": 0, "magnetic_order": "none"}, "notes_on_the_results": {"notes": ["The plasma frequency is 4.53 eV along a, 4.49 along b and 3.67 along c, with a root mean square of 4.24.", "The resistivity times λ is 17.2 × 10⁻¹⁶ Ω m² along a, 19.5 along b and 29.8 along c, with a harmonic mean of 21.0."]}, "run_times": {"this_property": ["r²SCAN single point with band energies, 8 runs (12 atoms, 270 k-points): from 11 s (bands at 90 k-points) to 18 s (bands at 525 k-points) on 16 vCPUs (AMD EPYC), summing to 1.8 min.", "BoltzTraP2, band interpolation and Boltzmann transport, 4 runs (12 atoms, 4 bands): from 5 s (90 irreducible k-points) to 13 s (1,400 irreducible k-points) on 4 vCPUs (AMD EPYC), summing to 32 s.", "Together these used 31 vCPU-minutes."]}}